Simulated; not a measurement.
{"formula": "RbPdAlF6", "space_group": "Pnma", "property": "lattice thermal conductivity", "of": {"temperature_K": 600}, "method": {"name": "the phonons' Boltzmann equation with three-phonon, four-phonon and isotope scattering but none by spins, and wave-like tunnelling between branches, on forces from r²SCAN", "program": "The DFT code, phono3py 4.13 and FourPhonon 1.3, with our own scripts for the force constants", "known_error": "In our tests near 300 K, some in PBEsol, crystals that were too anharmonic for this method or had imaginary modes came out at 0.3 to 4 times the measured value."}, "notes": ["The crystal is taken as perfectly ordered, and any mixing of its elements on one kind of site, as in a solid solution, would usually lower the conductivity, and greatly if their masses differ widely.", "The forces are those of the antiferromagnetic state that was calculated, at 0 K. Heat that the spins carry is left out, and so is their scattering of phonons. That scattering would lower the lattice's part, above all where the spins are disordered. In our test at 300 K, MnF₂, MnO and MnTe, and NiO and Fe₂O₃ with a U, came out at 0.7 to 1.4 times their measured conductivities, but Cr₂O₃ at 3.4 times.", "An element's sites are numbered in the order in which the structure lists them.", "Wavevectors q are in the reciprocal axes of the conventional cell.", "The remaining notes are on the crystal's structure and ground state.", "r²SCAN can choose the wrong magnetic order, or give one to a crystal that really has none."], "caution": "Some of these results are doubtful; see the notes after them.", "values": {"conductivity_W_per_m_K": null}, "structure": {"cell": {"a": 7.265, "b": 7.116, "c": 10.059}, "sites": [["Rb", "4c", 0.03, 0.25, 0.369], ["Pd", "4c", 0.2121, 0.25, 0.7354], ["Al", "4a", 0, 0, 0], ["F", "4c", 0.0365, 0.25, 0.0126], ["F", "4c", 0.4509, 0.25, 0.8595], ["F", "8d", 0.1252, 0.5047, 0.8459], ["F", "8d", 0.2126, 0.5346, 0.0893]], "relaxed_in": "r²SCAN", "starting_structure": "a calculated one from the Materials Project"}, "ground_state": {"method": "r²SCAN", "program": "dft", "energy_above_hull_meV_per_atom": 0, "magnetic_order": "antiferromagnetic"}, "notes_on_the_results": {"notes": ["The conductivity isn't settled, since at 600 K the calculated widths of its phonons are on average 14.5% of their frequencies, and we trust this perturbation theory only up to 8%. Without four-phonon scattering, whose calculated rates are unsure once they are so high, the mean width would be 7.6%. The fitted force constants give no imaginary phonon.", "The solution itself came to 0.86 W/(m K), as a mean over directions. That and the figures below may be far off, and count as no values. In our tests, crystals that were too anharmonic mostly came out at 0.4 to 0.9 times their measured conductivities, but CuI at 4 times. The force constants were fitted to the forces in 40 randomly displaced supercells, with Born charges found by perturbation theory with PBEsol+U, on the crystal as relaxed in that, with a U of 3.5 eV on Pd.", "By direction, the solution came to 0.63 W/(m K) along a, 1.30 along b and 0.66 along c.", "The heat capacity is 2.72 MJ/(m³ K). In displacements as large as classical thermal motion's, the cubic forces are 28% of the harmonic ones. The strongest bonds set that figure, which says little of a loosely held atom. Over all the modes, most of which carry little heat, the phonons' widths are on average 14.5% of their frequencies, and would be 7.6% without four-phonon scattering. Four-phonon collisions make 32% of the scattering of those that carry the heat.", "Half of the heat is carried by phonons below 298 cm⁻¹, and nine tenths below 558, in a spectrum that reaches 705. Half is carried by free paths of over 0.46 nm, in modes that hold 6.0% of the heat capacity. Half is carried by phonons that are faster than 1.9 km/s, and half by those that live longer than 0.23 ps. These medians follow whichever modes still carry the heat, so more scattering can raise them. Those figures are of the mean over directions. In the worst one, half of the heat is carried by modes that hold 3.2% of the heat capacity, and the carriers' velocities have a median component that way of 1.1 km/s, and their lifetimes a median of 0.29 ps. In the best, those are 3.4%, 2.1 km/s and 0.20 ps.", "By frequency, in steps of 100 cm⁻¹ from zero, the shares of the heat are 30, 12, 8, 11, 11, 21 and 7%. By branch, counted from the lowest at each wavevector, the first 6 carry 9, 5, 2, 4, 1 and 1%, and the other 102 together 77%.", "These are the 8 modes with the largest shares of the heat on this mesh of 125 wavevectors, each with its number of equivalent wavevectors, its frequency, speed and lifetime, and their joint share: branch 1 at q = (0, 0, 1/5), ×2, 15 cm⁻¹, 2.3 km/s, 12 ps, 3.3%; branch 4 at q = (0, 0, 1/5), ×2, 27 cm⁻¹, 3.7 km/s, 3.1 ps, 2.2%; branch 2 at q = (0, 1/5, 1/5), ×4, 31 cm⁻¹, 2.3 km/s, 3.2 ps, 2.2%; branch 1 at q = (1/5, 0, 0), ×2, 21 cm⁻¹, 2.1 km/s, 4.7 ps, 1.8%; branch 1 at q = (1/5, 0, 1/5), ×4, 22 cm⁻¹, 1.8 km/s, 2.6 ps, 1.1%; branch 4 at q = (1/5, 0, 0), ×2, 30 cm⁻¹, 2.8 km/s, 1.7 ps, 1.1%; branch 2 at q = (0, 1/5, 0), ×2, 28 cm⁻¹, 2.5 km/s, 1.9 ps, 1.0%; branch 1 at q = (0, 1/5, 0), ×2, 23 cm⁻¹, 2.3 km/s, 2.2 ps, 1.0%. The modes nearest Γ also stand for the longer waves that the mesh misses, so their shares, and those of the lowest frequencies, depend on the mesh. The four-phonon rates are sampled at random, so the lifetime and share of a mode that is scattered mostly that way can be far off.", "It would be 22% higher without four-phonon scattering, the same with one isotope of each element, and 1% lower by relaxation times, which treat every collision as resisting the flow. Tunnelling between modes gives 64% of it, or 0.55 W/(m K), which is left out of the shares of the heat above. Our own correction for the longest sound waves, which phono3py's mesh samples poorly, gives 2% of the conductivity. In grains of 100 nm, whose walls scatter every phonon, it is 0.86 W/(m K), or 100% as much. That includes 0.55 W/(m K) of tunnelling, which was calculated again with the walls' scattering added to the modes' widths. Of the heat in those grains, tunnelling aside, half is carried below 301 cm⁻¹ and nine tenths below 559, and the lowest three branches carry 16%. With tunnelling, the conductivity within such a grain is 0.63 W/(m K) along a, 1.29 along b and 0.65 along c. Tunnelling isn't calculated again for the mean values without four-phonon scattering and with one isotope of each element, but is held at 0.55 W/(m K).", "By the fitted force constants, the lowest optical mode at Γ is 24 cm⁻¹, moving the atoms mostly along b, with 85% of its kinetic energy on Rb and 15% on F (12% on F2); and the lowest mode of the waves that double the cell, at q = (0, 0, 1/2), is 27 cm⁻¹, moving the atoms mostly along b, with 85% of its kinetic energy on Rb and 14% on F. Under 40 cm⁻¹ the fit can be off by tens of cm⁻¹, and can hide a weak instability. A mode can be low because its atoms are heavy, so these shares needn't show which atom is held most loosely.", "At 600 K its phonons are strongly damped. Heat then also shifts their frequencies, which is left out, and can change the value by a third or more.", "A separate calculation of its harmonic spectrum, by frozen waves, found no imaginary mode at its own wavevectors.", "The remaining notes are on the crystal's structure and ground state.", "Without a U, the gap in r²SCAN of a compound with moments on an open d shell can be several times too narrow."]}, "run_times": {"this_property": ["Drawing of randomly displaced supercells: 3 s on 4 vCPUs (AMD EPYC).", "r²SCAN single point, 44 runs (spin-polarised): from 24 s (108 atoms, 4 k-points) to 4.3 min (180 atoms, 12 k-points) on 16 vCPUs (AMD EPYC), summing to 57 min.", "PBEsol+U single point (36 atoms, 24 k-points, spin-polarised): 37 s on 4 vCPUs (AMD EPYC).", "PBEsol+U single point (36 atoms, 72 k-points, spin-polarised): 25 s on 16 vCPUs (AMD EPYC).", "PBEsol+U relaxation (36 atoms, 24 k-points, spin-polarised, 5 steps): 23 s on 16 vCPUs (AMD EPYC).", "PBEsol+U single point with band energies, 2 runs (36 atoms, 72 k-points, spin-polarised): 58 s (bands at 34 k-points) and 66 s (bands at 43 k-points) on 16 vCPUs (AMD EPYC).", "PBEsol+U DFPT permittivity and Born charges with their ground state (36 atoms, 36 k-points, further k-points of its own for the field's response, spin-polarised): 86 s on 16 vCPUs (AMD EPYC).", "phono3py and FourPhonon, phonon Boltzmann transport with three-phonon scattering and randomly sampled four-phonon processes, after a fit of force constants to given forces (36 atoms, 125 three-phonon q-points): 6.2 min on 16 vCPUs (AMD EPYC).", "Together these used 18 vCPU-hours."]}}